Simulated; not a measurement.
{"formula": "ZnAl2O4", "space_group": "Fd-3m", "property": "orbital make-up of the electronic states", "method": {"name": "r²SCAN, with Löwdin's projections of the states", "program": "our DFT code", "known_error": "In our tests on 61 crystals, our DFT code and VASP agreed within 0.05 eV on a centre and 1 point on a share nine times in ten, but another choice of orbitals often changes a share by 10 to 60% of itself, and typically moves a centre by 0.1 eV, or by 0.3 for an early metal's d and 0.7 for a metal's p."}, "notes": ["Our DFT code projects the states on free atoms' orbitals, made orthogonal by Löwdin's method, and our own script averages over energy, so counts and shares are approximate.", "A shell's centre is the mean energy of the middle 80% of its filled states, over all its element's atoms, and its marks are the means around their 10% and 90% points. Its count includes its share of the bonds, so a formally empty shell has one too.", "What a shell has below the lowest energy that is counted, as in the 2s bands of N, O and F, is left out, so its count can be short.", "In our tests against measurement (in arXiv:1505.05245 and arXiv:2007.11150), r²SCAN put the d states of Zn and Cd 1.6 to 3.2 eV too high.", "Energies are from the valence-band top, and states are counted down to −12 eV, or −17 for Zn 3d. A shell may have gaps between its marks, so its centre is a mean and needn't be a level. Weight in a distant band can pull a mark far out, and the centre too.", "The shares of the highest filled and the lowest empty state are means over any states that are degenerate with them. Those within 0.3 eV can differ, since a flatter band nearby can outweigh that state.", "The remaining notes are on the crystal's structure and ground state.", "The gap in r²SCAN is typically 20 to 30% too narrow, by our tests."], "caution": "Some of these results are doubtful; see the notes after them.", "values": {"filled_shells": {"Zn 3d": {"electrons_per_atom": 9.9, "centre_eV": -3.77, "lower_mark_eV": -5.2, "upper_mark_eV": -1.4}, "Al 3p": {"electrons_per_atom": 0.7, "centre_eV": -3.76, "lower_mark_eV": -5.6, "upper_mark_eV": -1.6}, "O 2p": {"electrons_per_atom": 5.2, "centre_eV": -2.78, "lower_mark_eV": -5.7, "upper_mark_eV": -0.6}}, "shares_within_0.3_eV_of_the_valence_band_top_percent": {"O 2p": 84, "Zn 3d": 14, "the rest": 2}, "shares_within_0.3_eV_of_the_conduction_band_bottom_percent": {"O 2p": 5, "Al 3p": 2, "the rest": 92}, "shares_of_the_highest_filled_state_percent": {"O 2p": 83, "Zn 3d": 15, "Al 3p": 1, "the rest": 1}, "shares_of_the_lowest_empty_state_percent": {"O 2p": 3, "the rest": 97}}, "structure": {"origin_choice": 2, "cell": {"a": 8.079}, "sites": [["Zn", "8a", 0.125, 0.125, 0.125], ["Al", "16d", 0.5, 0.5, 0.5], ["O", "32e", 0.2641, 0.2641, 0.2641]], "relaxed_in": "r²SCAN", "starting_structure": "a measured one from the Crystallography Open Database"}, "ground_state": {"method": "r²SCAN", "program": "our DFT code", "energy_above_hull_meV_per_atom": 0, "magnetic_order": "none"}, "notes_on_the_results": {"notes": ["The rest of the states lies in shells that aren't named, such as most elements' outer s, or in no orbital, as between the atoms. At the conduction-band bottom it is so large that the named shells are a poor description. Most metals' empty p shells aren't projected on, so their neighbours' counts and shares take in part of that weight."]}, "run_times": {"this_property": ["Our DFT code, r²SCAN single point with density of states (14 atoms, 6×6×6 k-mesh, 12×12×12 k-mesh for the density of states): 10 s on 16 vCPUs (Intel Xeon)."]}}